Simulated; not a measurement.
{"formula": "Ti2AuC", "space_group": "R-3m", "property": "electric field gradients and quadrupole couplings", "method": {"name": "r²SCAN", "program": "dft", "known_error": "These runs use's own PAW data, which differ from the ground state's."}, "notes": ["The gradients are for atoms at rest. Vzz is the tensor's principal value of largest size. A coupling is the size of eQVzz/h, for the isotope's tabulated quadrupole moment Q (Stone, IAEA, INDC(NDS)-0833, 2021).", "Spin–orbit coupling is left out, which can move the gradients at and beside Au. In our tests it moved some heavy elements' by next to nothing, and Bi's in Bi₂Se₃ by over half."], "caution": "Some of these results are doubtful; see the notes after them.", "structure": {"cell": {"a": 3.069, "c": 20.424}, "sites": [["Ti", "6c", 0, 0, 0.2238], ["Au", "3a", 0, 0, 0], ["C", "3b", 0, 0, 0.5]], "relaxed_in": "r²SCAN", "starting_structure": "a calculated one from the Alexandria database"}, "values": {"sites": {"Ti": {"Vzz_1e21_V_per_m2": 1.72, "asymmetry": 0.0, "isotope": "49Ti", "quadrupole_coupling_size_MHz": 10.3, "highest_NQR_line_MHz": 2.2}, "Au": {"Vzz_1e21_V_per_m2": -29.0, "asymmetry": 0.0, "Vzz_axis": "along c", "isotope": "197Au", "quadrupole_coupling_size_MHz": 384, "highest_NQR_line_MHz": 192}, "C": {"Vzz_1e21_V_per_m2": 0.07, "asymmetry": 0.0}}}, "ground_state": {"method": "r²SCAN", "program": "dft", "energy_above_hull_meV_per_atom": 31, "magnetic_order": "none"}, "notes_on_the_results": {"notes": ["By Löwdin's projections in the DFT code, Au's d orbitals hold 9.62 electrons, and dxy + dx²−y² − (dxz + dyz)/2 − dz² is +0.08, with z along the axis of Vzz. These counts move charge from anions to cations, so they compare only between sites with like neighbours, and to about 0.03 electron. A positive imbalance makes Vzz more positive, but uneven p orbitals, which aren't counted, often outweigh it.", "The gradient at Au is less sure than the known error says. Those of linear gold(I) were 11 to 38% too small, and those of square-planar gold(III) up to 1.9 mm/s off, most of all where the measured one is near zero.", "At Ti and C, a coarser mesh of k-points may change the gradient by up to a quarter, or by 0.04 × 10²¹ V/m² where it is small.", "The remaining notes are on the crystal's structure and ground state.", "Another structure of this formula, one from OQMD in space group Cmcm, lies 31 meV per atom below the crystal."]}, "run_times": {"this_property": ["r²SCAN single point with electric field gradients (4 atoms, 21,168 k-points): 2.5 min on 4 vCPUs (Intel Xeon).", "r²SCAN single point with electric field gradients on a coarser k-mesh as a check (4 atoms, 7,744 k-points): 39 s on 4 vCPUs (Intel Xeon).", "r²SCAN single point (4 atoms, 4,624 k-points): 22 s on 4 vCPUs (AMD EPYC).", "Together these used 14 vCPU-minutes."]}}